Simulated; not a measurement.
{"formula": "Y3Rh2Ga4", "space_group": "C2/m", "property": "relaxed structure and formation energy", "method": {"name": "r²SCAN", "program": "dft", "known_error": "On alloys and other crystals with few anions or none in our tests, it missed measured formation enthalpies by 0.05 eV per atom and volumes by 1.5% on average. Its competing phases and elements may have used any of our builds. Put on one zero, their energies agreed within 0.13 meV per atom in nine of ten, but about one magnetic run in fifty ended in another state."}, "notes": ["The hull is built from a list of measured and predicted phases of these elements, in the same method. Most of those were relaxed by a learned potential and then loosely by DFT, which in a few left the potential's cell as it was.", "In our tests the cohesive energies of 22 transition metals missed by 0.4 eV per atom on average, and a compound carries its elements' errors in proportion.", "The states at the Fermi level are averaged over about 0.1 eV.", "A label such as Y1 counts that element's sites, in the structure's order.", "The formation energy is relative to hcp Y (ferromagnetic in r²SCAN, unlike the real metal; the moments lower that metal by about 40 meV per Y atom), fcc Rh and α-Ga.", "Our list of phases has no other structure of this formula, so none was compared."], "structure": {"cell": {"a": 10.804, "b": 4.211, "c": 8.509, "beta": 112.65}, "sites": [["Y", "2a", 0, 0, 0], ["Y", "4i", 0.3148, 0, 0.36], ["Rh", "4i", 0.3985, 0, 0.7336], ["Ga", "4i", 0.0216, 0, 0.3593], ["Ga", "4i", 0.2661, 0, 0.9251]], "relaxed_in": "r²SCAN", "before_relaxation": {"source": "a calculated one from the Alexandria database", "space_group": "C2/m", "cell": {"a": 10.688, "b": 4.359, "c": 8.487, "beta": 114.14}, "sites": [["Y", "2a", 0, 0, 0], ["Y", "4i", 0.317, 0, 0.3564], ["Rh", "4i", 0.4048, 0, 0.7367], ["Ga", "4i", 0.0294, 0, 0.3652], ["Ga", "4i", 0.2829, 0, 0.9424]]}}, "values": {"formation_energy_eV_per_atom": -0.84, "energy_above_hull_meV_per_atom": 52, "cohesive_energy_eV_per_atom": 4.68, "band_gap_eV": 0.0, "states_at_fermi_level_per_eV_per_atom": 0.58, "unenhanced_sommerfeld_coefficient_mJ_per_K2_per_mol_of_atoms": 1.37, "density_g_per_cm3": 6.99, "volume_Å3_per_atom": 19.85, "magnetic_order": "none", "dimensions_of_bonding": 3, "is_polar": false, "nearest_neighbours_Å": {"Rh–Ga": 2.52, "Y–Rh": 2.95, "Y–Ga": 2.98}, "neighbours": {"Y1": "8 Ga (2 at 2.98, 4 at 3.16 and 2 at 3.18 Å), 4 Rh at 2.98 Å and 2 Y at 3.60 Å", "Y2": "4 Rh (1 at 2.95, 2 at 2.99 and 1 at 3.48 Å), 8 Ga at 3.07 to 3.53 Å and 1 Y at 3.60 Å", "Rh": "3 Ga (2 at 2.52 and 1 at 2.55 Å) and 6 Y (5 at 2.95 to 2.99 and 1 at 3.48 Å)", "Ga1": "2 Rh at 2.52 Å, 2 Ga at 2.61 and 3.12 Å and 6 Y at 2.98 to 3.17 Å", "Ga2": "1 Rh at 2.55 Å, 3 Ga (2 at 2.55 and 1 at 3.12 Å) and 6 Y at 3.07 to 3.53 Å"}, "lowest_mixture_of_other_formulas": [{"formula": "Y3RhGa5", "space_group": "P-62m", "share_of_atoms": 0.5, "formation_energy_eV_per_atom": -0.841, "structure_is_by_analogy": true}, {"formula": "YRhGa", "space_group": "Pnma", "share_of_atoms": 0.5, "formation_energy_eV_per_atom": -0.943, "structure_is_from": "the Materials Project"}], "energy_above_that_mixture_meV_per_atom": 52}, "notes_on_the_results": {"notes": ["DFT reaches this structure both by itself and after a learned potential has taken the relaxation's first steps. No distortion of lower symmetry was looked for, except any that an order of spins or orbitals brings, so the crystal may be unstable against one.", "No lower state came from starting with parallel or opposed spins."]}, "run_times": {"relaxation_and_ground_state": ["The learned potential PET-MAD, first guess at the structure, which DFT may not use (9 atoms): 14 s on 4 vCPUs (AMD EPYC).", "r²SCAN single point, 6 runs (9 atoms): from 11 s (240 k-points, light settings) to 14 s (72 k-points, spin-polarised) on 4 vCPUs (AMD EPYC), summing to 73 s.", "r²SCAN single point, 9 runs: from 7 s (9 atoms, 540 k-points) to 29 s (18 atoms, 120 k-points, spin-polarised, light settings) on 16 vCPUs (AMD EPYC), summing to 2.4 min.", "r²SCAN relaxation, 2 runs (9 atoms): 9 s (100 k-points, 6 steps) and 15 s (240 k-points, 8 steps) on 16 vCPUs (AMD EPYC).", "r²SCAN single point with band energies (9 atoms, 240 k-points, bands at 314 k-points): 17 s on 16 vCPUs (AMD EPYC).", "Together these used 55 vCPU-minutes."]}}